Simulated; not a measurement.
{"formula": "PtCuZn3Sn2", "space_group": "P6_3/mmc", "property": "Bader charges", "method": {"name": "r²SCAN, with Bader's analysis of the density", "program": "our DFT code", "known_error": "In our tests on over 100 crystals, our DFT code's and VASP's mean charges of an element differed by 0.01 e in the median, and by about 0.3 e at most, in perchlorates, where our DFT code's match a calculation with all the electrons."}, "notes": ["Sites are numbered by element in the order of the structure's list, and are given only where an element's atoms differ by 0.05 e or more.", "A Bader charge is not an oxidation state: in a salt it's usually smaller, and in an alloy it also counts how the atoms share the space.", "Our own script averages the atoms' charges, and gives any maximum of the density on a bond between two like atoms of a non-metal or metalloid to those atoms.", "Electrons between the atoms, as in an electride, count as an atom's unless the density has a maximum there.", "The values leave out spin–orbit coupling.", "The remaining notes are on the crystal's structure and ground state.", "r²SCAN puts grey tin, the reference for Sn, about 0.1 eV per atom too far below white tin, the metal (against the real difference in Mehl et al., arXiv:2010.07168). So a metal's formation energy can be about 0.1 eV too high for each Sn atom, as our fit to measured intermetallics also finds, with a wide scatter. That changes its energy above the hull only where elemental Sn is a competing phase."], "values": {"mean_charges_e": {"Pt": -1.26, "Cu": -0.39, "Zn": 0.18, "Sn": 0.56}, "charges_of_unlike_sites_e": {"Zn1": 0.12, "Zn2": 0.21}, "mean_basin_volumes_Å3": {"Pt": 23.4, "Cu": 14.4, "Zn": 14.6, "Sn": 20.7}}, "structure": {"cell": {"a": 4.295, "c": 15.398}, "sites": [["Pt", "2a", 0, 0, 0], ["Cu", "2c", "1/3", "2/3", 0.25], ["Zn", "2d", "1/3", "2/3", 0.75], ["Zn", "4e", 0, 0, 0.1706], ["Sn", "4f", "1/3", "2/3", 0.0743]], "relaxed_in": "r²SCAN", "starting_structure": "a calculated one, made by putting other elements into a structure from the Materials Project or the Crystallography Open Database and relaxing it with the learned potential PET-OMat"}, "ground_state": {"method": "r²SCAN", "program": "our DFT code", "energy_above_hull_meV_per_atom": 49, "magnetic_order": "none"}, "run_times": {"this_property": ["Our DFT code, r²SCAN single point with Bader charges (14 atoms, 576 k-points): 51 s on 4 vCPUs (AMD EPYC)."]}}